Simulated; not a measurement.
{"formula": "Co2AuSn4", "space_group": "R-3m", "property": "optical response and colour of a metal", "method": {"name": "r²SCAN", "program": "dft", "known_error": "In our tests on 21 metals, its reflectance near 633 nm missed the measured one by 4 percentage points in the median, but by 19 to 28 in copper, TiN and AuAl₂, and in an earlier test by 38 in VN."}, "notes": ["The spectrum is that of independent particles, without local fields or spin–orbit coupling. The free electrons' damping isn't calculated, but taken as 0.1 eV. The transitions between bands are smeared by 0.1 eV, and their lifetimes, which would smooth peaks and dips, are left out.", "A reflectance is a flat surface's at normal incidence, and the colour is that of its mirror reflection in daylight. They and ε are means over polarisations. The film is free-standing and has that mean ε, and the sunlight is AM1.5G. The sphere is far smaller than the wavelength, and a value for a range is a mean over photon energy. The dip is the lowest clear local minimum from 390 to 750 nm, and its place is only rough.", "The lowest plasmon is taken as the first energy at which ε₁ rises through zero with an ε₂ under 2, or under 5 if that zero is sharp. The strongest peak of energy loss can lie far higher. Over 8 eV ε₁ often grazes zero, so the plasmon can be many eV wide, and another zero could have counted. Its energy hasn't been tested against measurement.", "The remaining notes are on the crystal's structure and ground state.", "r²SCAN puts the magnetic metals Cr, Fe and Co too low in energy beside many of their compounds, so one that has been made can seem unstable, most of all where that element is among its competing phases. r²SCAN puts grey tin, the reference for Sn, about 0.1 eV per atom too far below white tin, the metal (against the real difference in Mehl et al., arXiv:2010.07168). So a metal's formation energy can be about 0.1 eV too high for each Sn atom, as our fit to measured intermetallics also finds, with a wide scatter. That changes its energy above the hull only where elemental Sn is a competing phase."], "values": {"unscreened_plasma_energy_of_free_electrons_eV": 4.96, "least_unscreened_plasma_energy_over_polarisations_eV": 3.15, "polarisation_of_plasmon_and_onset": "across c", "lowest_plasmon_eV": 14.7, "interband_onset_eV": null, "reflectance_percent": {"450 nm": 54, "550 nm": 53, "633 nm": 52, "650 nm": 52}, "permittivity_at_633_nm": {"ε1": 6.0, "ε2": 21}, "dip_in_reflectance": {"wavelength_nm": 670, "reflectance_percent": 51}, "interband_ε2": {"0.5 eV": 41, "0.75 eV": 26, "1 eV": 24, "1.25 eV": 21, "1.5 eV": 21, "2 eV": 21, "3 eV": 19, "5 eV": 8.6}, "colour_CIELAB": {"L*": 78, "a*": 0, "b*": -1, "C*": 1}, "sunlight_absorbed_by_an_opaque_piece_percent": 43, "daylight_through_a_10_nm_film_percent": 21, "width_of_hyperbolic_range_eV": 0.0, "absorption_of_a_small_sphere_in_water_um2_per_um3": {"400 to 700 nm": 12, "700 to 1350 nm": 5.4}, "mean_interband_ε2_from_800_to_2500_nm": 25}, "structure": {"cell": {"a": 4.158, "c": 27.092}, "sites": [["Co", "6c", 0, 0, 0.0987], ["Au", "3a", 0, 0, 0], ["Sn", "6c", 0, 0, 0.1989], ["Sn", "6c", 0, 0, 0.3908]], "relaxed_in": "r²SCAN", "starting_structure": "a calculated one from the Alexandria database"}, "ground_state": {"method": "r²SCAN", "program": "dft", "energy_above_hull_meV_per_atom": 48, "magnetic_order": "none"}, "notes_on_the_results": {"notes": ["The free electrons' plasma energy is 4.96 eV (5.7 across c and 3.2 along c). The plasmon is given for light polarised across c, where the crystal conducts best. That polarisation's ε₁ first rises through zero at 1.79 eV, but with an ε₂ of 20 that is too damped to count as a plasmon. The lowest zero that is sharp, or has little loss, is the plasmon at 14.70 eV.", "For light polarised across c, the ε₂ of the transitions between bands is already over 1 at 0.3 eV, the lowest energy that is looked at, so no onset is given. A clear window, in which it stays under 1 just above the plasmon, is looked for only where the plasmon lies under 5 eV.", "At 633 nm, depending on the polarisation, it reflects 54% across c and 49% along c, a contrast of 5 points.", "The absorption of a small sphere of it in water has no strong, clear peak between 0.5 and 5 eV, but rises to 57 μm² per μm³ by 5 eV. The sphere's plasmon needs ε₁ near −3.5 and a small ε₂.", "From 2.14 eV to 3.47 eV, ε₁ is negative for one polarisation and positive for another, and that is the widest of several such stretches. But to count as hyperbolic it has to be larger in size than ε₂ in both, and no such range is 0.05 eV wide. Within that stretch it comes nearest at 3.08 eV, where ε is −3.2 + 16i across c and 5.0 + 23i along c."]}, "run_times": {"this_property": ["r²SCAN single point with independent-particle optics (7 atoms, 512 k-points, 107 bands, k·p interpolation between the k-points): 61 s on 4 vCPUs (AMD EPYC)."]}}